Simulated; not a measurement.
{"formula": "MnRh6Sn", "space_group": "P4/mmm", "property": "electric field gradients and quadrupole couplings", "method": {"name": "r²SCAN", "program": "dft", "known_error": "In our tests on 74 crystals, none a known magnet or with a U, 83 quadrupole couplings lay typically 10% from the measured ones, but small ones can be far off, and in four salts with nearly degenerate d orbitals Fe's Mössbauer splittings were mostly 1.6 to 3 times too large."}, "notes": ["The gradients are for atoms at rest. Vzz is the tensor's principal value of largest size. A coupling is the size of eQVzz/h, for the isotope's tabulated quadrupole moment Q (Stone, IAEA, INDC(NDS)-0833, 2021). A site's number counts its element's sites in the structure's order.", "Spin–orbit coupling is left out, which can move the gradients at and beside Sn. In our tests it moved some heavy elements' by next to nothing, and Bi's in Bi₂Se₃ by over half.", "The gradients are those of the magnetic state, whose order, uneven filling of the orbitals or slight distortion can give a site a gradient or an asymmetry that the structure's symmetry forbids. Where it makes a site's atoms differ, the largest is given. An NQR line leaves out the hyperfine field of that order, which would split it.", "The remaining notes are on the crystal's structure and ground state.", "r²SCAN can give a metal moments that are too large, or that the real one lacks, and can choose the wrong order."], "caution": "Some of these results are doubtful; see the notes after them.", "structure": {"cell": {"a": 3.872, "c": 7.674}, "sites": [["Mn", "1a", 0, 0, 0], ["Rh", "1c", 0.5, 0.5, 0], ["Rh", "1d", 0.5, 0.5, 0.5], ["Rh", "4i", 0, 0.5, 0.2394], ["Sn", "1b", 0, 0, 0.5]], "relaxed_in": "r²SCAN", "starting_structure": "a calculated one from the Alexandria database"}, "values": {"sites": {"Mn": {"Vzz_1e21_V_per_m2": 0.51, "asymmetry": 0.29, "Vzz_axis": "along c", "isotope": "55Mn", "quadrupole_coupling_size_MHz": 4.04, "highest_NQR_line_MHz": 1.19}, "Rh1": {"Vzz_1e21_V_per_m2": -1.07, "asymmetry": 0.69}, "Rh2": {"Vzz_1e21_V_per_m2": -3.13, "asymmetry": 0.08}, "Rh3": {"Vzz_1e21_V_per_m2": -2.21, "asymmetry": 0.36}, "Sn": {"Vzz_1e21_V_per_m2": 0.38, "asymmetry": 0.95}}}, "ground_state": {"method": "r²SCAN", "program": "dft", "energy_above_hull_meV_per_atom": 65, "magnetic_order": "antiferromagnetic"}, "notes_on_the_results": {"notes": ["By Löwdin's projections, Mn's d orbitals hold 5.51 electrons, and dxy + dx²−y² − (dxz + dyz)/2 − dz² is +0.01, with z along the axis of Vzz. These counts move charge from anions to cations, so they compare only between sites with like neighbours, and to about 0.03 electron. A positive imbalance makes Vzz more positive, but uneven p orbitals, which aren't counted, often outweigh it.", "At Rh1, Rh2, Rh3 and Sn, a coarser mesh of k-points may change the gradient by up to a quarter, or by 0.04 × 10²¹ V/m² where it is small.", "Where the asymmetry is near 1, Vzz's sign and axis say little."]}, "run_times": {"this_property": ["r²SCAN single point with electric field gradients, 2 runs (16 atoms, spin-polarised): 41 s (400 k-points) and 59 s (792 k-points) on 16 vCPUs (AMD EPYC).", "r²SCAN single point (16 atoms, 400 k-points, spin-polarised): 47 s on 16 vCPUs (AMD EPYC).", "Together these used 39 vCPU-minutes."]}}